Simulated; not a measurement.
{"formula": "Ca8In3", "space_group": "P-1", "property": "surface energy and work function", "of": {"face": "(0 1 0)", "termination": "half a plane of Ca2In, with Ca at 0.80 Å beneath it as cut"}, "method": {"name": "r²SCAN on a slab", "program": "our DFT code", "known_error": "In our r²SCAN tests on four faces of Fe and Ni, work functions were 0.25 to 1.0 eV too low, and Fe's mean surface energy matched measurement; other magnets' are untested."}, "notes": ["The slab was started in the crystal's magnetic order, and no other was tried at the face.", "The surface stress is rough: in our test on one face of a metal, it went from 0.8 to 1.9 N/m with the mesh and the thickness.", "The cut leaves half of one plane on each side, and a face that ends in a whole plane can have very different values.", "The cut breaks 16.4 Ca–Ca (3.57 to 4.27 Å) and 10.9 Ca–In (3.22 to 3.64 Å) bonds per nm², for the two new faces together.", "The slab is bare and stoichiometric. A learned potential (PET-OMat) chose its cut and starting positions, from which r²SCAN relaxed it, with its middle held. A reconstruction may have been missed, and no other thickness was tried."], "caution": "The crystal's structure or ground state is in some doubt; see the notes after the results.", "structure": {"cell": {"a": 9.583, "b": 9.661, "c": 9.727, "alpha": 69.79, "beta": 79.03, "gamma": 60.31}, "sites": [["Ca", "2i", 0.0208, 0.0994, 0.6479], ["Ca", "2i", 0.0454, 0.6219, 0.1103], ["Ca", "2i", 0.1215, 0.652, 0.7004], ["Ca", "2i", 0.2964, 0.0018, 0.1115], ["Ca", "2i", 0.3309, 0.2023, 0.3504], ["Ca", "2i", 0.3329, 0.2083, 0.7039], ["Ca", "2i", 0.3477, 0.731, 0.893], ["Ca", "2i", 0.4004, 0.5615, 0.3287], ["In", "1a", 0, 0, 0], ["In", "1g", 0, 0.5, 0.5], ["In", "2i", 0.3365, 0.34, 0.9736], ["In", "2i", 0.336, 0.8376, 0.5]], "relaxed_in": "r²SCAN", "starting_structure": "a calculated one from the Materials Project", "slab": {"atoms": 88, "thickness_A": 16.0, "surface_cell": {"a": 9.58, "b": 19.45, "gamma": 101.0}}}, "values": {"surface_energy_J_per_m2": 0.73, "work_function_eV": 3.02, "tensile_surface_stress_averaged_over_directions_N_per_m": 0.6, "outer_atoms_move_out_from_slab_middle_A": {"Ca": {"least": -0.12, "greatest": -0.01}, "In": -0.26}}, "ground_state": {"method": "r²SCAN", "program": "our DFT code", "energy_above_hull_meV_per_atom": 0, "magnetic_order": "ferromagnetic", "kind_of_order_is_decided_in_this_method": false}, "notes_on_the_results": {"notes": ["Another cut of this face gives 0.68 J/m², as the mean of its two sides.", "Another cut of this face gives 0.7 J/m², as the mean of its two sides.", "The remaining notes are on the crystal's structure and ground state.", "An estimate puts this formula's other structure higher. It rests on a stored DFT result in VASP's r²SCAN, shifted by a fit to the scale of our DFT code's r²SCAN. Only the shift depends on a structure that a learned potential relaxed.", "The magnetic order is undecided, since a rougher run with opposed spins, which are slight within the atomic spheres, ended near or below parallel spins and wasn't followed up. DFT often gives a metal weak moments that the real one lacks, so this one's may not be real."]}, "run_times": {"this_property": ["The learned potential PET-OMat, first guess at the structure, which DFT may not use (22 atoms): 7 s on 4 vCPUs (Intel Xeon).", "The learned potential PET-OMat, screening and relaxations of candidate slabs, 3 runs (at most 96 atoms): from 77 s (1 face) to 8.2 min (13 faces) on 16 vCPUs (AMD EPYC), summing to 12 min.", "Our DFT code, r²SCAN relaxation in a fixed cell, 6 runs (spin-polarised, cell with vacuum): from 5.4 min (44 atoms, 16 k-points, 5 steps) to 18 min (88 atoms, 8 k-points, 6 steps) on 16 vCPUs (AMD EPYC), summing to 64 min.", "Our DFT code, r²SCAN relaxation in a fixed cell (88 atoms, 8 k-points, spin-polarised, cell with vacuum, 7 steps): 23 min on 32 vCPUs (AMD EPYC).", "Our DFT code, r²SCAN single point, 11 runs (spin-polarised): from 5.5 min (44 atoms, 36 k-points, cell with vacuum) to 19 min (88 atoms, 18 k-points, cell with vacuum) on 16 vCPUs (AMD EPYC), summing to 1.7 h.", "Our DFT code, r²SCAN single point (88 atoms, 18 k-points, spin-polarised, cell with vacuum): 24 min on 32 vCPUs (AMD EPYC).", "Together these used 73 vCPU-hours.", "These runs were for 7 cuts of its faces together."]}}